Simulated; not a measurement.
{"formula": "In2AsP", "space_group": "R3m", "property": "infrared spectrum", "method": {"name": "r²SCAN+rVV10, from the harmonic vibrations at Γ and the Born charges, with the response to a field in r²SCAN", "program": "our DFT code", "known_error": "In our tests of r²SCAN on 200 measured infrared and Raman lines of 41 crystals, half of the frequencies were within 1.6% and nine in ten within 7%, soft ones worst, but no intensity was compared with a measurement."}, "notes": ["By symmetry, the optical modes are 3A1 + 3E, seen in both Raman and infrared spectra.", "The lines are at their harmonic, transverse frequencies. Stability away from Γ wasn't calculated. Intensities are areas, averaged over directions and for a mole of the formula as it's written. A relative one has the largest as 100. Brackets give the direction of the field that is absorbed. Only the main shares of the kinetic energy are given. A line with no motion named may still stretch bonds."], "caution": "The crystal's structure or ground state is in some doubt; see the notes after the results.", "structure": {"cell": {"a": 4.23, "c": 20.728}, "sites": [["In", "3a", 0, 0, 0], ["In", "3a", 0, 0, 0.4955], ["As", "3a", 0, 0, 0.6224], ["P", "3a", 0, 0, 0.1231]], "relaxed_in": "r²SCAN+rVV10", "starting_structure": "a calculated one from the Alexandria database"}, "values": {"infrared_active_lines": 6, "strongest_line_cm-1": 293, "its_intensity_km_per_mol": 560, "total_intensity_km_per_mol": 1265, "highest_polar_longitudinal_frequency_cm-1": 329, "lines": [{"frequency_cm-1": 47, "symmetry": "E (⊥ c)", "relative_intensity": 0, "raman_active": true, "kinetic_energy": "In 75%, As 15%"}, {"frequency_cm-1": 160, "symmetry": "A1 (∥ c)", "relative_intensity": 0, "raman_active": true, "kinetic_energy": "In 95%"}, {"frequency_cm-1": 216, "symmetry": "A1 (∥ c)", "relative_intensity": 27, "raman_active": true, "kinetic_energy": "As 74%, In 26%", "motion": "stretches In–As"}, {"frequency_cm-1": 221, "symmetry": "E (⊥ c)", "relative_intensity": 50, "raman_active": true, "kinetic_energy": "As 62%, In 38%", "motion": "stretches In–As"}, {"frequency_cm-1": 293, "symmetry": "E (⊥ c)", "relative_intensity": 100, "raman_active": true, "kinetic_energy": "P 81%, In 19%", "motion": "stretches In–P"}, {"frequency_cm-1": 309, "symmetry": "A1 (∥ c)", "relative_intensity": 48, "raman_active": true, "kinetic_energy": "P 89%", "motion": "stretches In–P"}]}, "ground_state": {"method": "r²SCAN+rVV10", "program": "our DFT code", "energy_above_hull_meV_per_atom": 6, "magnetic_order": "none"}, "repeats": [{"of": "the infrared spectrum", "report": ["The force constants were calculated again, by displacements in VASP with r²SCAN+rVV10, on the first calculation's structure, with no atom relaxed again. The highest mode lies at 309 cm⁻¹. The line at 293 cm⁻¹ moves to 293. The strengths weren't repeated, so the choice of the strongest line is the first calculation's. In r²SCAN+rVV10 the least direct gap is only 0.52 eV, and under 1 eV VASP's response needs more k-points than we give it time for.", "A value that rests on strengths which weren't repeated (here the strength of the strongest infrared line; the strength per volume of all the infrared lines; the share of the strongest infrared line in the strength of all) isn't checked by this."], "run_times": {"this_calculation": ["Our DFT code, r²SCAN+rVV10 finite-difference Γ-point phonons with their ground state (4 atoms, 1,372 k-points): 41 s on 16 vCPUs (AMD EPYC)."]}}], "notes_on_the_results": {"notes": ["The Born charges, as means over directions and each element's atoms, are 2.58 for In, −2.44 for As and −2.71 for P.", "The remaining notes are on the crystal's structure and ground state.", "At its size, the gap in r²SCAN+rVV10 is typically 20 to 40% too narrow, by our tests, and can be under half the real one."]}, "run_times": {"this_property": ["Our DFT code, r²SCAN+rVV10 finite-difference Γ-point phonons with their ground state (4 atoms, 392 k-points): 22 s on 16 vCPUs (AMD EPYC).", "Our DFT code, r²SCAN DFPT permittivity and Born charges with their ground state (4 atoms, 392 k-points, 392-point k-mesh for the density and further k-points of its own for the field's response): 36 s on 16 vCPUs (AMD EPYC).", "Together these used 15 vCPU-minutes."]}}